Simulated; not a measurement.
{"film": "amorphous InGaZnO₄ (cooled at 270 K/ps)", "defect": "none", "method": "Plane-wave PAW DFT in VASP 6.6.1, with the potentials In_d, Ga_d_GW, Zn, O and H, at 450 eV, in a periodic amorphous cell of about 72 metal atoms, made self-consistent at the one k-point (¼, ¼, ¼). Each run begins with a rough one in PBEsol, which in a charged cell gives a BRMIX warning, as it starts from neutral atoms. Every run is a single point at a structure that r²SCAN relaxed in our DFT code, in a cell that a learned potential had quenched. r²SCAN and LAK are meta-GGAs, and HSE06 is a screened hybrid. A quadrupole coupling, as NMR sees it, is C_Q = eQV_zz/h, where V_zz is the largest principal value in size of the electric field gradient at the nucleus, with the atoms at rest and no spin. η is that tensor's asymmetry, from 0 to 1, and near 1 the sign of C_Q means little. Q is 2.85783 for ²H, −25.58 for ¹⁷O, 772 for ¹¹⁵In, 107 for ⁷¹Ga and 122 for ⁶⁷Zn, in mb (Pyykkö, Mol. Phys. 116, 1328, 2018), the last good to 8%. The cores are frozen, so their polarisation is left out. Semicore r²SCAN frees the s and p shells under the metals' d shells, with their _sv_GW potentials at 520 eV. In, Ga and Zn count as bonded to O within 2.65, 2.35 and 2.5 Å, and to H within 2.45, 2.2 and 2.25, and H to O within 1.3.", "film's_making": "The film is modelled by 8 cubic, periodic and stoichiometric cells of 168 atoms, with no surface and no hydrogen of their own. A learned potential cooled each from a melt, at 270 K/ps from 1,900 to 700 K, at no pressure. r²SCAN relaxed the cells to zero pressure, though a cube keeps a shear stress of about 1 GPa, and aged them: it put a vacancy (neutral, and +2) or a proton at each O, or a hydride beside each metal atom, relaxed, undid that and relaxed again, and kept any form that was over 0.04 eV lower with no O–O or metal–metal bond. A wider search can still find lower ones. A sputtered or ALD film isn't made so, and its structure may differ.", "known_errors": "Against PySCF's r²SCAN with all electrons in 11 small molecules, the gradients at In, Ga and Zn were on average 10 to 12% too small with the usual potentials, and 2 to 4% with semicore ones, which free the next s and p shells. With either they were about 4% too small at O, and 3% too large at H. In four cells of amorphous InGaZnO₄, semicore potentials raised In's by 10%, Ga's by 9% and Zn's by 4%. No value here is corrected for that. In five defects' cells with the usual potentials, a cutoff of 600 eV or four k-points moved an element's in r²SCAN by under 1% on average. No larger cell was tried, and no second code has repeated a film.", "lab_check": "Against seven measured couplings of Zn, Ga and O in crystalline oxides and hydroxides, r²SCAN's median miss was 20%, which misses our bar of 15%, LAK's 20% and HSE06's 18%. r²SCAN's were 20 to 26% too small at three Ga, 43% at the one Zn, and up to 17% too large at three O. With semicore potentials, which we tried afterwards, its median miss was 18%. We found none at In or H, or in a film.", "series": "Quadrupole couplings: perfect cells of amorphous InGaZnO₄ (cooled at 270 K/ps)", "cell": {"name": "cell 8", "atoms": "In24 Ga24 Zn24 O96", "side_Å": 12.96, "film's_density_g/cm³": 5.75}, "¹¹⁵In": {"columns": "the atom (and its neighbours), its shortest and longest bonds in Å, C_Q in MHz in r²SCAN, LAK, HSE06 and semicore r²SCAN, and η in r²SCAN", "rows": ["0 (6 O) 2.17 2.32 -193 -190 -205 -221 0.79", "1 (6 O) 2.11 2.28 -180 -179 -191 -181 0.76", "2 (5 O) 2.08 2.29 77 74 82 88 0.34", "3 (6 O) 2.05 2.25 218 216 227 239 0.56", "4 (5 O) 2.06 2.24 95 95 100 98 0.98", "5 (5 O) 2.06 2.29 194 190 207 208 0.68", "6 (5 O) 2.05 2.41 -230 -229 -242 253 0.89", "7 (5 O) 2.07 2.31 190 187 200 202 0.48", "8 (5 O) 2.08 2.20 261 256 275 287 0.59", "9 (6 O) 2.05 2.28 -206 -203 -219 -216 0.56", "10 (6 O) 2.12 2.32 -87 -86 -93 -100 0.95", "11 (6 O) 2.08 2.31 -135 -133 -143 -152 0.54", "12 (5 O) 2.02 2.37 -159 -157 -165 -163 0.40", "13 (5 O) 2.03 2.24 -305 -302 -326 -327 0.81", "14 (5 O) 2.05 2.22 272 269 284 297 0.45", "15 (5 O) 2.04 2.27 -277 -273 -292 -299 0.57", "16 (6 O) 2.11 2.45 -219 -217 -232 -240 0.75", "17 (5 O) 2.08 2.24 235 232 247 272 0.71", "18 (5 O) 2.07 2.34 212 209 223 231 0.86", "19 (5 O) 2.06 2.22 -216 -213 -228 -242 0.54", "20 (6 O) 2.06 2.52 220 218 233 242 0.58", "21 (5 O) 2.03 2.48 -221 -219 -237 -238 0.33", "22 (6 O) 2.08 2.40 164 160 172 184 0.54", "23 (5 O) 2.13 2.21 238 235 251 264 0.90"], "mean_size_of_C_Q_MHz": {"all": {"r²SCAN": 200, "LAK": 198, "HSE06": 211, "semicore r²SCAN": 219}, "the 15 with 5 O": {"r²SCAN": 212, "LAK": 209, "HSE06": 224, "semicore r²SCAN": 231}, "the 9 with 6 O": {"r²SCAN": 180, "LAK": 178, "HSE06": 191, "semicore r²SCAN": 197}}}, "⁷¹Ga": {"columns": "the atom (and its neighbours), its shortest and longest bonds in Å, C_Q in MHz in r²SCAN, LAK, HSE06 and semicore r²SCAN, and η in r²SCAN", "rows": ["24 (4 O) 1.84 1.92 -10.5 -10.5 -10.8 11.6 0.94", "25 (4 O) 1.80 1.89 -20.0 -20.1 -21.0 -21.3 0.57", "26 (4 O) 1.80 1.89 -12.5 -12.5 -13.1 -13.6 0.81", "27 (4 O) 1.81 1.90 -12.1 -12.1 -12.6 -12.8 0.81", "28 (5 O) 1.83 2.05 -17.1 -17.3 -17.7 -18.5 0.48", "29 (4 O) 1.82 1.88 14.1 14.2 14.5 15.1 0.89", "30 (4 O) 1.81 1.86 -13.2 -13.2 -13.8 -14.9 0.78", "31 (4 O) 1.82 1.91 -20.1 -20.1 -21.0 -22.1 0.73", "32 (4 O) 1.82 1.89 12.1 12.2 12.7 13.3 0.41", "33 (4 O) 1.87 1.93 -23.8 -24.2 -24.9 -26.0 0.38", "34 (5 O) 1.90 2.00 16.0 16.1 16.6 17.8 0.40", "35 (4 O) 1.83 1.86 -19.2 -19.1 -20.1 -20.8 0.05", "36 (4 O) 1.82 1.90 -17.5 -17.6 -18.2 -19.5 0.45", "37 (5 O) 1.82 2.12 20.1 20.5 21.0 21.8 0.78", "38 (5 O) 1.80 2.08 16.1 16.2 16.7 16.9 0.76", "39 (4 O) 1.80 1.88 -16.3 -16.3 -17.3 -17.7 0.71", "40 (4 O) 1.82 1.89 20.1 20.2 20.7 21.9 0.48", "41 (6 O) 1.89 2.16 -7.2 -7.3 -7.4 -7.6 0.27", "42 (4 O) 1.81 1.89 14.4 14.4 14.9 16.0 0.51", "43 (4 O) 1.79 1.90 14.7 14.7 -15.3 16.2 0.97", "44 (4 O) 1.78 1.90 24.8 24.8 25.6 27.5 0.75", "45 (5 O) 1.87 2.01 13.6 13.6 14.0 14.6 0.86", "46 (4 O) 1.84 1.89 17.6 17.4 18.0 19.3 0.15", "47 (5 O) 1.85 2.12 -29.3 -29.7 -30.4 -31.5 0.80"], "mean_size_of_C_Q_MHz": {"all": {"r²SCAN": 16.8, "LAK": 16.8, "HSE06": 17.4, "semicore r²SCAN": 18.3}, "the 17 with 4 O": {"r²SCAN": 16.7, "LAK": 16.7, "HSE06": 17.3, "semicore r²SCAN": 18.2}, "the 6 with 5 O": {"r²SCAN": 18.7, "LAK": 18.9, "HSE06": 19.4, "semicore r²SCAN": 20.2}}}, "⁶⁷Zn": {"columns": "the atom (and its neighbours), its shortest and longest bonds in Å, C_Q in MHz in r²SCAN, LAK, HSE06 and semicore r²SCAN, and η in r²SCAN", "rows": ["48 (4 O) 1.91 2.06 -22.9 -23.2 -23.9 -23.7 0.86", "49 (4 O) 1.93 2.09 26.4 26.9 26.6 27.8 0.59", "50 (5 O) 1.94 2.31 -18.9 -19.3 -19.5 19.6 0.94", "51 (4 O) 1.92 2.07 20.7 20.8 21.3 21.4 0.93", "52 (4 O) 1.93 2.01 23.2 23.5 23.2 25.1 0.55", "53 (4 O) 1.86 2.34 43.1 43.9 43.7 43.6 0.42", "54 (4 O) 1.91 2.04 -25.7 -26.0 -27.2 -27.6 0.52", "55 (4 O) 1.93 2.00 33.7 34.4 34.2 34.2 0.21", "56 (4 O) 1.88 2.04 -16.2 -16.4 -17.0 -16.3 0.84", "57 (4 O) 1.92 2.02 17.0 17.5 17.3 17.0 0.41", "58 (4 O) 1.89 2.11 27.1 27.7 27.3 29.1 0.53", "59 (4 O) 1.89 2.11 32.5 33.0 32.9 33.9 0.36", "60 (4 O) 1.89 2.06 -23.6 -23.9 -24.6 -24.2 0.45", "61 (3 O) 1.90 1.97 46.0 46.9 46.4 48.2 0.50", "62 (5 O) 1.98 2.43 21.3 21.6 21.4 23.4 0.31", "63 (4 O) 1.88 2.09 -26.5 -26.6 -27.5 -26.9 0.45", "64 (4 O) 1.90 2.31 -33.2 -33.3 -35.2 -35.4 0.77", "65 (5 O) 1.94 2.19 -22.8 -23.4 -23.7 -23.4 0.67", "66 (4 O) 1.91 2.13 25.5 26.0 26.0 26.6 0.94", "67 (4 O) 1.89 2.03 19.1 19.5 19.6 19.0 0.35", "68 (4 O) 1.89 2.11 -29.2 -29.5 -30.6 -30.8 0.74", "69 (4 O) 1.96 2.10 -22.0 -22.4 -23.0 -23.9 0.32", "70 (5 O) 1.97 2.26 19.9 20.3 20.2 20.1 0.43", "71 (4 O) 1.99 2.11 33.4 34.2 33.7 35.3 0.30"], "mean_size_of_C_Q_MHz": {"all": {"r²SCAN": 26.3, "LAK": 26.7, "HSE06": 26.9, "semicore r²SCAN": 27.4}, "the 19 with 4 O": {"r²SCAN": 26.4, "LAK": 26.8, "HSE06": 27.1, "semicore r²SCAN": 27.5}, "the 4 with 5 O": {"r²SCAN": 20.7, "LAK": 21.2, "HSE06": 21.2, "semicore r²SCAN": 21.6}}}, "¹⁷O": {"columns": "the atom (and its neighbours), its shortest and longest bonds in Å, C_Q in MHz in r²SCAN, LAK, HSE06 and semicore r²SCAN, and η in r²SCAN", "rows": ["72 (InZn3) 1.89 2.17 2.59 2.47 2.67 2.58 0.25", "73 (InGaZn) 1.82 2.11 2.38 2.18 2.55 2.38 0.93", "74 (InGaZn2) 1.85 2.41 -2.47 -2.32 -2.59 -2.48 0.07", "75 (Ga2Zn) 1.83 2.03 4.25 4.01 4.34 4.25 0.71", "76 (In4Zn) 2.11 2.52 3.94 3.62 4.23 3.94 0.22", "77 (InGaZn) 1.84 2.08 4.32 4.04 4.49 4.32 0.75", "78 (In2Ga) 1.84 2.13 5.09 4.73 5.34 5.09 0.42", "79 (Ga2Zn) 1.83 2.07 3.38 3.14 3.53 3.39 0.81", "80 (InGaZn) 1.80 2.22 5.30 4.98 5.50 5.30 0.56", "81 (In3Ga) 1.93 2.31 -2.69 -2.55 -2.79 -2.67 0.40", "82 (In3) 2.03 2.28 -3.44 -3.11 -3.73 -3.42 0.75", "83 (GaZn2) 1.80 1.97 4.55 4.22 4.71 4.54 0.81", "84 (Ga2Zn2) 1.84 2.26 -3.29 -3.13 -3.45 -3.30 0.84", "85 (InGa2) 1.92 2.17 3.01 2.77 3.24 3.01 0.62", "86 (In2GaZn) 1.90 2.28 1.23 1.23 1.26 1.23 0.80", "87 (In2GaZn) 1.85 2.40 -3.60 -3.49 -3.69 -3.61 0.93", "88 (In2GaZn) 1.89 2.21 2.82 2.69 2.92 2.82 0.72", "89 (In2GaZn) 1.88 2.22 -3.72 -3.64 -3.83 -3.71 0.69", "90 (Ga2Zn2) 1.85 2.08 -2.94 -2.80 -3.07 -2.95 0.65", "91 (In2Ga) 1.83 2.17 5.10 4.72 5.40 5.11 0.39", "92 (In3) 2.04 2.15 4.27 3.81 4.63 4.27 0.35", "93 (InGaZn) 1.80 2.05 4.33 3.99 4.57 4.34 0.84", "94 (InGa2) 1.82 2.30 5.50 5.31 5.60 5.51 0.79", "95 (In2Zn) 1.91 2.17 -3.54 -3.48 -3.55 -3.54 0.87", "96 (In2GaZn) 1.82 2.25 -3.59 -3.42 -3.69 -3.59 0.40", "97 (In3Zn) 2.05 2.24 -2.42 -2.27 -2.62 -2.41 0.98", "98 (In3Ga) 1.88 2.32 -1.97 -1.93 2.08 -1.98 0.96", "99 (InGa2) 1.82 2.04 4.81 4.37 5.09 4.82 0.47", "100 (In2Zn2) 1.95 2.50 2.16 2.02 2.26 2.15 0.50", "101 (In2Zn) 1.88 2.07 5.05 4.60 5.34 5.05 0.61", "102 (Ga2Zn) 1.82 1.99 4.60 4.35 4.78 4.60 0.85", "103 (InGa2) 1.83 2.25 -3.80 -3.55 -3.94 -3.81 0.94", "104 (In2GaZn) 1.93 2.28 5.10 4.79 5.32 5.11 0.19", "105 (In2Ga) 1.82 2.09 5.70 5.35 5.92 5.71 0.72", "106 (InGa2) 1.86 2.07 5.62 5.17 5.88 5.62 0.63", "107 (GaZn3) 1.89 2.10 -1.54 -1.48 -1.61 -1.55 0.48", "108 (Ga2Zn2) 1.89 2.08 -2.42 -2.28 -2.52 -2.43 0.65", "109 (InGaZn) 1.80 2.10 6.08 5.73 6.27 6.07 0.68", "110 (InGaZn) 1.83 2.09 5.21 4.74 5.46 5.20 0.28", "111 (InGaZn) 1.91 2.05 4.96 4.64 5.16 4.96 0.89", "112 (InGa2) 1.82 2.15 4.62 4.39 4.79 4.63 0.33", "113 (In2GaZn) 1.89 2.24 -3.17 -3.08 -3.26 -3.18 0.82", "114 (In2GaZn) 1.92 2.28 3.05 2.97 3.10 3.05 0.24", "115 (InGa2) 1.85 2.11 5.30 4.90 5.52 5.31 0.12", "116 (In2Zn) 1.96 2.10 5.88 5.34 6.17 5.86 0.75", "117 (In2GaZn) 1.92 2.37 -2.40 2.31 -2.55 -2.38 0.94", "118 (In2Ga) 1.84 2.26 4.12 3.90 4.26 4.13 0.69", "119 (GaZn3) 1.92 2.31 -2.91 -2.78 -3.06 -2.93 0.86", "120 (In4) 2.18 2.27 -1.99 -1.82 -2.18 -1.99 0.34", "121 (InGa2) 1.85 2.24 5.32 5.08 5.42 5.33 0.54", "122 (GaZn3) 1.88 2.11 -1.65 -1.59 -1.70 -1.66 0.59", "123 (Ga3Zn) 1.91 2.12 -3.24 -3.12 -3.35 -3.24 0.15", "124 (In2Ga) 1.92 2.12 5.46 5.11 5.72 5.47 0.33", "125 (InZn3) 1.89 2.17 3.57 3.27 3.73 3.57 0.44", "126 (InGa2) 1.87 2.15 5.69 5.33 5.90 5.70 0.31", "127 (Ga2Zn) 1.84 1.99 4.35 4.04 4.51 4.35 0.79", "128 (InGaZn) 1.92 2.08 3.94 3.74 4.07 3.93 0.60", "129 (In2GaZn) 1.88 2.21 -3.30 -3.08 -3.44 -3.31 0.22", "130 (In2GaZn) 2.00 2.16 2.42 2.30 2.52 2.42 0.08", "131 (In4) 2.10 2.48 -1.54 -1.45 -1.65 -1.53 0.43", "132 (In2GaZn) 2.00 2.45 2.71 2.56 2.76 2.70 0.68", "133 (InGaZn2) 1.91 2.29 -4.34 -4.22 -4.44 -4.33 0.67", "134 (InGa2Zn) 1.86 2.43 3.43 3.16 3.61 3.45 0.75", "135 (Ga2Zn) 1.81 1.93 5.71 5.31 5.88 5.72 0.57", "136 (InGa2) 1.78 2.05 -5.25 -5.02 5.42 -5.27 0.96", "137 (In2Zn2) 2.01 2.22 1.37 1.27 1.48 1.38 0.70", "138 (InGaZn2) 1.86 2.26 1.81 1.64 1.98 1.83 0.49", "139 (InGaZn) 1.87 2.14 5.24 4.80 5.52 5.25 0.88", "140 (Ga2Zn) 1.83 1.92 4.61 4.27 4.77 4.62 0.14", "141 (GaZn2) 1.87 1.93 4.22 4.03 4.34 4.21 0.52", "142 (In2Zn) 1.86 2.10 3.88 3.54 4.07 3.87 0.32", "143 (InZn3) 1.94 2.16 3.32 3.14 3.41 3.31 0.45", "144 (Ga3Zn) 1.89 2.12 3.10 3.02 3.17 3.12 0.31", "145 (In2GaZn) 1.99 2.20 -2.57 -2.39 -2.69 -2.55 0.35", "146 (In2Zn) 1.88 2.10 4.34 3.91 4.61 4.34 0.17", "147 (InGaZn) 1.84 2.15 4.90 4.70 5.01 4.91 0.28", "148 (InGaZn2) 1.86 2.31 -3.14 -2.95 -3.32 -3.14 0.49", "149 (In4) 2.15 2.21 -1.67 -1.61 -1.75 -1.66 0.81", "150 (Ga2Zn) 1.89 2.02 4.88 4.50 5.09 4.89 0.40", "151 (GaZn3) 1.83 2.15 -3.16 -3.05 -3.25 -3.17 0.62", "152 (In2Ga) 1.81 2.18 4.91 4.51 5.22 4.92 0.04", "153 (InGaZn) 1.84 2.03 4.84 4.53 5.05 4.84 0.15", "154 (In2GaZn) 1.90 2.25 3.79 3.66 3.82 3.77 0.63", "155 (In2Zn) 1.94 2.17 4.20 3.96 4.40 4.19 0.29", "156 (In2Zn2) 1.93 2.26 -1.53 -1.43 -1.60 -1.52 0.78", "157 (InGaZn) 1.84 2.05 3.26 3.01 3.44 3.26 0.52", "158 (In2Zn) 1.93 2.05 4.34 4.01 4.58 4.33 0.78", "159 (Ga2Zn) 1.86 2.10 2.62 2.47 2.76 2.63 0.97", "160 (InGa2) 1.85 2.08 5.51 5.05 5.77 5.52 0.23", "161 (InGaZn) 1.79 2.06 5.66 5.32 5.80 5.65 0.52", "162 (In3Ga) 1.87 2.32 -2.72 -2.65 -2.81 -2.73 0.28", "163 (In2Zn) 1.93 2.07 4.37 3.97 4.66 4.37 0.49", "164 (Ga2Zn) 1.81 1.97 5.07 4.78 5.21 5.07 0.14", "165 (GaZn2) 1.87 1.92 3.32 3.16 3.39 3.33 0.15", "166 (Ga2Zn2) 1.90 2.10 -2.09 -2.01 -2.19 -2.11 0.10", "167 (InGaZn) 1.88 2.13 4.46 4.20 4.66 4.47 0.64"], "mean_size_of_C_Q_MHz": {"all": {"r²SCAN": 3.78, "LAK": 3.55, "HSE06": 3.94, "semicore r²SCAN": 3.78}, "the 53 with 3 metals": {"r²SCAN": 4.61, "LAK": 4.3, "HSE06": 4.81, "semicore r²SCAN": 4.62}, "the 42 with 4 metals": {"r²SCAN": 2.73, "LAK": 2.6, "HSE06": 2.84, "semicore r²SCAN": 2.73}}}, "run_times": ["r²SCAN ground state, with core levels and field gradients, in VASP (168 atoms): 765 s on 16 vCPUs (Intel Xeon).", "LAK ground state, with core levels and field gradients, in VASP (168 atoms): 1,133 s on 16 vCPUs (AMD EPYC).", "HSE06 ground state, with core levels and field gradients, in VASP (168 atoms): 2,963 s on 16 vCPUs (Intel Xeon).", "semicore r²SCAN ground state, with core levels and field gradients, in VASP (168 atoms): 2,143 s on 16 vCPUs (AMD EPYC)."]}